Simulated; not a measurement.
{"formula": "Ca2InAlS5", "space_group": "Cmc2_1", "property": "relaxed structure and formation energy", "method": {"name": "r²SCAN", "program": "dft", "known_error": "On compounds other than oxides and halides in our tests, it missed measured formation enthalpies by 0.06 eV per atom and volumes by 1.6% on average. Its competing phases and elements may have used any of our builds. Put on one zero, their energies agreed within 0.13 meV per atom in nine of ten, but about one magnetic run in fifty ended in another state."}, "notes": ["A learned potential took the relaxation's first steps, and DFT finished it. No distortion of lower symmetry was looked for, except any that an order of spins or orbitals brings, so the crystal may be unstable against one.", "The hull is built from a list of measured and predicted phases of these elements, in the same method. Most of those were relaxed by a learned potential and then loosely by DFT, which in a few left the potential's cell as it was.", "A label such as Ca1 counts that element's sites, in the structure's order.", "Our list of phases has no other structure of this formula, so none was compared.", "The gap in r²SCAN is typically 20 to 30% too narrow, by our tests."], "structure": {"cell": {"a": 3.785, "b": 17.015, "c": 12.076}, "sites": [["Ca", "4a", 0, 0.106, 0], ["Ca", "4a", 0, 0.1275, 0.3491], ["In", "4a", 0, 0.2147, 0.634], ["Al", "4a", 0, 0.4409, 0.2347], ["S", "4a", 0, 0.045, 0.6301], ["S", "4a", 0, 0.2824, 0.987], ["S", "4a", 0, 0.3127, 0.284], ["S", "4a", 0, 0.3609, 0.6675], ["S", "4a", 0, 0.4981, 0.8955]], "relaxed_in": "r²SCAN", "before_relaxation": {"source": "a calculated one from the Alexandria database", "space_group": "Cmc2_1", "cell": {"a": 3.804, "b": 17.118, "c": 12.137}, "sites": [["Ca", "4a", 0, 0.1048, 0], ["Ca", "4a", 0, 0.1265, 0.3467], ["In", "4a", 0, 0.2159, 0.6305], ["Al", "4a", 0, 0.4403, 0.2319], ["S", "4a", 0, 0.0451, 0.6269], ["S", "4a", 0, 0.2805, 0.9823], ["S", "4a", 0, 0.3119, 0.2798], ["S", "4a", 0, 0.3623, 0.6661], ["S", "4a", 0, 0.4988, 0.8933]]}}, "values": {"formation_energy_eV_per_atom": -1.633, "energy_above_hull_meV_per_atom": 37, "cohesive_energy_eV_per_atom": 4.4, "band_gap_eV": 2.51, "gap_is_direct": false, "least_direct_gap_eV": 2.66, "density_g_per_cm3": 3.26, "volume_Å3_per_atom": 21.6, "magnetic_order": "none", "dimensions_of_bonding": 3, "is_polar": true, "nearest_neighbours_Å": {"Al–S": 2.2, "In–S": 2.52, "Ca–S": 2.83}, "neighbours": {"Ca1": "8 S (6 at 2.83 to 3.01 and 2 at 3.51 Å)", "Ca2": "8 S (7 at 2.90 to 3.25 and 1 at 3.67 Å) [1 more S at 3.95 Å]", "In": "6 S at 2.52 to 2.89 Å [InS₆ octahedron, uneven bonds, angles 81 to 95°]", "Al": "4 S (1 at 2.20, 1 at 2.26 and 2 at 2.29 Å) [AlS₄ tetrahedron, angles 103 to 116°]", "S1": "2 Al at 2.29 Å (112° apart), 1 In at 2.89 Å and 2 Ca at 3.01 and 3.67 Å", "S2": "2 In at 2.59 Å (94° apart) and 3 Ca (2 at 2.95 and 1 at 3.01 Å)", "S3": "1 Al at 2.26 Å, 2 In at 2.66 Å and 3 Ca (1 at 3.25 and 2 at 3.51 Å)", "S4": "1 In at 2.52 Å and 4 Ca (2 at 2.83 and 2 at 2.90 Å)", "S5": "1 Al at 2.20 Å and 4 Ca (2 at 2.91 and 2 at 2.92 Å)"}, "shortest_distances_of_other_pairs_Å": {"In–Al": 3.47, "Ca–In": 3.75, "Ca–Ca": 3.79, "In–In": 3.79, "Al–Al": 3.79, "Ca–Al": 3.81}, "lowest_mixture_of_other_formulas": [{"formula": "CaAl2S4", "space_group": "Fddd", "share_of_atoms": 0.389, "formation_energy_eV_per_atom": -1.638, "structure_is_from": "the Materials Project"}, {"formula": "CaS", "space_group": "Fm-3m", "share_of_atoms": 0.333, "formation_energy_eV_per_atom": -2.461, "structure_is_from": "the Materials Project"}, {"formula": "In2S3", "space_group": "I4_1/amd", "share_of_atoms": 0.278, "formation_energy_eV_per_atom": -0.767, "structure_is_from": "the Materials Project"}], "energy_above_that_mixture_meV_per_atom": 37}, "notes_on_the_results": {"notes": ["Through its 8 S, Ca1 shares faces with 3 Ca, edges with 3 Ca, 3 In and 2 Al, and corners with 4 Ca, 3 In and 2 Al. Through its 8 S, Ca2 shares faces with 3 Ca and 1 In, edges with 3 Ca and 2 In, and corners with 4 Ca, 2 In and 5 Al. Through its 6 S, In shares a face with 1 Ca, edges with 5 Ca, 2 In and 2 Al, and corners with 5 Ca. Through its 4 S, Al shares edges with 2 Ca and 2 In, and corners with 7 Ca and 2 Al (Al–S–Al 112°).", "The formation energy is relative to fcc Ca, tetragonal In, fcc Al and orthorhombic S₈.", "No moments survive from a start with parallel spins.", "The band gap is indirect, from a point near k = (0.2, 1, 0) to a point near k = (0.4, 0, 0). The least direct gap lies at Γ. Here k is in the reciprocal axes of the conventional cell."]}, "run_times": {"relaxation_and_ground_state": ["The learned potential PET-MAD, first guess at the structure, which DFT may not use (18 atoms): 17 s on 4 vCPUs (AMD EPYC).", "r²SCAN single point, 2 runs (18 atoms): 36 s (24 k-points, spin-polarised) and 41 s (120 k-points) on 4 vCPUs (AMD EPYC).", "r²SCAN relaxation (18 atoms, 24 k-points, 7 steps): 54 s on 4 vCPUs (AMD EPYC).", "r²SCAN single point with band energies (18 atoms, 24 k-points, bands at 50 k-points): 17 s on 16 vCPUs (AMD EPYC).", "r²SCAN single point with band energies (18 atoms, 24 k-points, bands at 27 k-points): 38 s on 4 vCPUs (AMD EPYC).", "Together these used 17 vCPU-minutes."]}}